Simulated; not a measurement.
{"formula": "Ga(HF2)F2", "space_group": "C2/c", "property": "effective masses", "method": {"name": "r²SCAN+rVV10 without spin–orbit coupling or phonons, as the bare bands' conductivity masses, averaged over each edge's carriers at 300 K", "program": "The DFT code and BoltzTraP2 26.3.1", "known_error": "We have no test on bands as narrow as its holes', whose masses depend strongly on the functional, and whose real carriers often hop as small polarons, while in our tests the electrons' masses of 12 semiconductors were 8% off HSE06's."}, "notes": ["A carrier's mass is the harmonic mean over directions.", "The distance to the next band is the least at one k-point, among the states within 0.1 eV of the edge.", "Values are capped at 50 mₑ. A heavier mass is only rough, and the interpolation's noise can make it far too light.", "The remaining notes are on the crystal's structure and ground state.", "The gap of a halide in r²SCAN+rVV10 is typically 25 to 35% too narrow, by our tests."], "structure": {"cell": {"a": 5.037, "b": 11.448, "c": 4.938, "beta": 120.56}, "sites": [["Ga", "4e", 0, 0.0711, 0.25], ["H", "4e", 0, 0.6754, 0.25], ["F", "8f", 0.2228, 0.054, 0.6922], ["F", "8f", 0.2241, 0.3179, 0.745]], "relaxed_in": "r²SCAN+rVV10", "starting_structure": "a calculated one from the Alexandria database"}, "values": {"electron_mass_mₑ": 0.58, "electron_masses_by_direction_mₑ": {"at 18° from a": 0.49, "at 18° from the normal to the ab plane": 0.62, "along b": 0.68}, "electron_mass_within_layers_mₑ": 0.55, "electron_density_of_states_mass_mₑ": 0.58, "effective_density_of_conduction_states_at_300_K_per_cm3": 1.1e+19, "conduction_bottom_at": "Γ", "distance_to_the_next_conduction_band_eV": 2.93, "hole_mass_mₑ": 3.6, "hole_masses_by_direction_mₑ": {"at 4° from a": 1.2, "at 4° from the normal to the ab plane": 40, "along b": "over 50"}, "hole_mass_within_layers_mₑ": 2.4, "hole_density_of_states_mass_mₑ": 16, "effective_density_of_valence_states_at_300_K_per_cm3": 1.6e+21, "valence_top_at": "Γ", "distance_to_the_next_valence_band_eV": 0.0}, "ground_state": {"method": "r²SCAN+rVV10", "program": "dft", "energy_above_hull_meV_per_atom": 64, "magnetic_order": "none"}, "notes_on_the_results": {"notes": ["Holes, whose edge lies at Γ: 1.23 mₑ at 4° from a, 40.4 at 4° from the normal to the ab plane and 1800 along b, with a harmonic mean of 3.58. Within the layers the mass runs from 1.23 mₑ at 4° from a to 40.4 at 4° from the normal to the ab plane, with a harmonic mean of 2.39. Their density-of-states mass, with all bands and valleys, is 15.8 mₑ. At the edge's own wavevector, the next band lies 0.20 eV lower. Among the states within 0.1 eV of the edge, that vertical distance falls to zero."]}, "run_times": {"this_property": ["r²SCAN+rVV10 single point with band energies, 5 runs (12 atoms, 80 k-points): from 6 s (bands at 289 k-points) to 11 s (bands at 320 k-points) on 16 vCPUs (Intel Xeon), summing to 42 s.", "r²SCAN+rVV10 single point with band energies (12 atoms, 80 k-points, bands at 1 k-point): 9 s on 4 vCPUs (Intel Xeon).", "BoltzTraP2, band interpolation and Boltzmann transport (12 atoms, 5 bands, 667 irreducible k-points): 10 s on 4 vCPUs (AMD EPYC).", "Together these used 12 vCPU-minutes."]}}